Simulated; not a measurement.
{"step": "Ru(cymene)(tmm)* + O* → Ru(CH2C(CH)CH2)(cymene)* + OH*", "covered_by": "O*, 12 in the cell, or 7.5 a nm²", "abbreviations": {"tmm": "trimethylenemethane, C4H6", "cymene": "p-cymene, C10H14"}, "face": "Ru(0001)", "about": "Part of a network of reactions for the thermal atomic layer deposition of Ru on itself. The slab was cut from the crystal at rev-vdW-DF2's lattice (a = 2.711, c = 4.276 Å), and is 6.4 Å thick, with its lowest 50% of atoms held. In rev-vdW-DF2's tests of this slab with Cl, CO and an adatom, a finer k-mesh than the energies' moved an energy of adsorption by up to 0.01 eV (0.5%), a wider cell (where the site was the same) by 0.01 eV (0.6%), and more held layers by 0.07 eV (3.3%), where the percentages are of those energies' mean size.", "method": "Plane-wave PAW DFT in our DFT code. rev-vdW-DF2 made the structures and vibrations, from starts that learned potentials proposed, and r²SCAN+rVV10, optB88-vdW and RPBE are single points on those structures. optB88-vdW is close kin to rev-vdW-DF2, so their agreement shows little. RPBE has no dispersion, so it binds large fragments too weakly, to the slab and to each other. A star marks what is adsorbed. Energies are electronic, with no zero-point energy unless they say so. PET-MAD ran with D3 dispersion. The slab is Ru100, with its lowest 50 atoms held, in a cell of 1.59 nm² by 27.5 Å, with a dipole correction. Its k-mesh is 2×2 shifted for structures and 3×3 shifted for energies, which are extrapolated from a Gaussian smearing of 0.2 eV. Each energy had a search for lower electronic states. rev-vdW-DF2's also tested for a magnet, and the other methods have spin only where it found one. In a bond or a structure the slab's atoms are marked (s) and the layer's (l), and z is from the slab's highest atom under the layer alone. Atoms count as bonded within 1.22 times the sum of their covalent radii plus 0.1 Å, and hollows of different stacking aren't told apart. Wavenumbers are with the slab held still, so by the reduced mass the stretch of a bond to one of its atoms is too low, by up to about half where that atom is much the lighter. The layer is held still too, so the stretch of a heavy atom's bond to one of its light atoms can be several times too low. The layer's copies are spectators, and whatever the equation names is added to them. Every structure has that same count, which stay whole on the slab but are arranged anew, and its energy is taken against the layer alone, as its own search arranged it, which needn't be the lowest way. What is added can squeeze the spectators into the rest of a small cell, which can cost more than on a wide face at this coverage. Only a metal atom that is added, bare or in a complex, may bond to spectators, and not if one of its ligands is their like. Any other bond to one counts as another species, and so as another step. Whether such a layer would form, or last at a process's temperature, isn't tested here. Each reactant and product is at its lowest found, in a cell of its own with the whole layer. But Ru(cymene)(tmm)* was sought by landing the free molecule, so a lower form may lie behind a barrier. A path may pass through such a form, and the values still count from the given one.", "the_layer_alone_in_rev-vdW-DF2": {"copies_by_their_bonds": {"O to 3 Ru": 12}}, "search": "The learned potential PET-MAD began 18 scans and 40 guesses with the bonds half made, tried tops in 64 further arrangements of the spectators, and refined the lowest. DFT tried 2 of its lowest paths, and a lower one may exist. Moves between sites, of the spectators too, are taken to be faster than the step.", "known_errors": ["Against 15 barriers of small molecules on Ru, Rh, Ir and NiAl, derived from measurements (three are those of functionals that match molecular beams, one of them RPBE), the mean absolute error was 0.41 eV (46% of the mean size) in rev-vdW-DF2, 0.50 (55%) in r²SCAN+rVV10, 0.35 (39%) in optB88-vdW and 0.16 (18%) in RPBE. On average rev-vdW-DF2 put the 7 from the gas 0.56 eV (77%) too low, the 5 splittings on the surface 0.29 eV (31%) too low and the 3 recombinations 0.28 eV (22%) too high. In rev-vdW-DF2, 29 differences between them of over 0.2 eV (0.87 on average) were 58% off, and 86% had the right sign. So rev-vdW-DF2 missed our pass mark (0.2 eV and 25%, with differences under 50% off and 85% right in sign). RPBE met it. Trends between faces are barely tested. No measured case had a halogen, a precursor or a large ligand, or was on Mo or a silicide.", "In all 26 whole reactions that were checked against tabulated enthalpies (of metal halides, carbonyls and RuO₄), all four methods put the way from the gaseous precursor to the film too far uphill, by a mean 1.6 to 1.9 eV a molecule (47% to 57% of the mean size). Their spread doesn't show this error, and how it's shared among the steps is unknown.", "That check is of clean faces. Among spectators only two values were checked, water's binding among O on Ru and CO's barrier to burning among O on Rh (with 0.44 of a layer, against the measured 0.5), and the mean absolute error was 0.18 eV (20% of the mean size) in rev-vdW-DF2, 0.33 (37%) in r²SCAN+rVV10, 0.18 (21%) in optB88-vdW and 0.27 (30%) in RPBE. These are too few for a pass.", "A lower arrangement may exist. A fragment that is no step's reactant has seldom had such a start.", "Of 161 random states and tops on covered faces, a search twice as long from another seed found one lower by over 0.1 eV for 29 (18%), by 1.12 eV at most, and only a higher one for 25. It found one for 1 of the 2 that had none.", "In 14 random cases with no spin in the narrower cells, VASP's r²SCAN+rVV10 gave the saddles' heights over their two ends within 0.008 eV of this program's on average (1.0% of their mean size), and 0.04 eV at worst."], "outcome": "The top is a saddle that was converged on DFT's forces, with a negative curvature along its mode. DFT relaxations from its two sides gave the structures before and after it. Those could stop at 0.05 eV/Å, so either may be a shelf and no true minimum.", "top_above_the_reactants_eV": {"covered": {"rev-vdW-DF2": 0.86, "r²SCAN+rVV10": 0.89, "optB88-vdW": 0.89, "RPBE": 1.1, "range": "0.24 eV, 26% of their mean size (0.03 eV without RPBE)"}, "clean": {"rev-vdW-DF2": 1.25, "r²SCAN+rVV10": 1.41, "optB88-vdW": 1.22, "RPBE": 0.49}}, "rise_of_the_top_from_the_clean_face_eV": {"rev-vdW-DF2": 0.56, "r²SCAN+rVV10": 0.68, "optB88-vdW": 0.42, "RPBE": 0.63, "range": "0.26 eV, 45% of their mean size (0.26 eV without RPBE)", "signs": "agree"}, "rates": {"about": "By transition-state theory, at kT/h over the highest in free energy of the top and the two sides, with no tunnelling, diffusion or count of equivalent paths. Where two fragments meet, a constant is per site, and is to be multiplied by both coverages. The adsorbate's atoms vibrate harmonically on a rigid slab, with imaginary modes and those under 50 cm⁻¹ raised to that, which understates the entropy of what is loosely bound. They leave out the layer's own vibrations and the entropy of its arrangements. The products apart have no energy here, so no rise to them is counted.", "°C": [200, 300, 400], "forward": {"rev-vdW-DF2_zero_point_change_to_the_top_eV": -0.13, "rev-vdW-DF2_prefactor_over_the_top_at_300_°C_per_s": "3.7e+12", "log10_rate_constant_per_s": {"rev-vdW-DF2": [4.7, 6.1, 7.1], "r²SCAN+rVV10": [4.4, 5.9, 6.9], "optB88-vdW": [4.5, 5.9, 6.9], "RPBE": [2.2, 4.1, 5.4], "range": [2.5, 2.0, 1.7], "range_without_RPBE": [0.3, 0.2, 0.2]}}}, "in_rev-vdW-DF2": {"apart": {"Ru(cymene)(tmm)*": "C to 1 Ru (×2)", "O*": "O to 3 Ru"}, "along_the_path": {"before": {"eV_against_the_top_on_the_structures_mesh": -0.87, "parting_C6–H7_Å": 1.13, "forming_H7–O36_Å": 2.22, "bonded": "C to 1 Ru (×2); O to 3 Ru"}, "top": {"eV_against_the_top_on_the_structures_mesh": 0.0, "parting_C6–H7_Å": 1.41, "forming_H7–O36_Å": 1.27, "bonded": "C to 1 Ru (×2); O to 2 Ru"}, "after": {"eV_against_the_top_on_the_structures_mesh": -0.49, "parting_C6–H7_Å": 2.46, "forming_H7–O36_Å": 0.99, "bonded": "C to 2 Ru; C to 1 Ru; O to 2 Ru"}}, "at_the_top": {"bonds_to_the_slab_Å": {"C6–Ru(s)": [2.17], "C9–Ru(s)": [2.29], "O36–Ru(s)": [2.01, 2.04]}, "own_bonds_Å": {"Ru1–C2": 2.22, "Ru1–C5": 2.04, "C2–C5": 1.42, "Ru1–C6": 2.36, "C5–C6": 1.45, "Ru1–C9": 2.3, "C5–C9": 1.46, "Ru1–C16": 2.21, "C12–C16": 1.5, "Ru1–C17": 2.18, "C16–C17": 1.42, "Ru1–C19": 2.21, "C17–C19": 1.43, "Ru1–C21": 2.26, "C19–C21": 1.43, "C21–C22": 1.51, "C22–C24": 1.54, "C22–C28": 1.53, "Ru1–C32": 2.27, "C21–C32": 1.43, "Ru1–C34": 2.21, "C16–C34": 1.44, "C32–C34": 1.41}, "bader_charge_e": -0.26, "bader_charges_e": {"Ru1": 0.73, "C2": -0.11, "C5": -0.09, "C6": -0.41, "C9": -0.3, "C12": 0.04, "C16": -0.06, "C17": -0.07, "C19": -0.1, "C21": -0.05, "C22": 0.08, "C24": 0.03, "C28": 0.03, "C32": -0.07, "C34": -0.08, "O36": -0.9}, "work_function_eV": {"the_layer_alone": 6.06, "with_it": 4.23}, "wavenumbers_cm-1": "1366i 34 41 44 61 65 75 101 111 121 156 175 183 197 208 224 233 256 289 299 319 339 350 366 376 383 407 425 436 452 458 510 543 548 560 593 621 663 678 718 753 793 824 839 858 877 883 891 912 917 933 942 946 960 969 986 991 993 1019 1038 1077 1094 1098 1129 1147 1190 1202 1255 1257 1275 1288 1316 1329 1347 1366 1369 1371 1376 1379 1430 1432 1435 1437 1448 1451 1451 1460 1470 1513 2728 2934 2936 2939 2971 2999 2999 3003 3006 3015 3019 3029 3034 3080 3084 3088 3100 3113 3125", "to_the_nearest_spectators_Å": ["H10–O(l) 2.32", "H8–O(l) 2.51", "H11–O(l) 2.53"], "structure_Å": "Ru1 0.00 0.00 3.82; C2 1.87 1.21 3.83; H3 1.73 2.23 4.18; H4 2.72 0.66 4.24; C5 1.36 0.85 2.56; C6 0.19 1.54 2.05; H7 -1.03 0.84 1.94; H8 0.04 2.54 2.49; C9 1.50 -0.54 2.17; H10 0.57 -1.08 1.82; H11 2.30 -1.15 2.60; C12 1.24 -2.51 5.67; H13 0.95 -3.22 6.45; H14 1.53 -3.09 4.78; H15 2.12 -1.95 6.02; C16 0.10 -1.59 5.36; C17 -0.03 -0.31 5.98; H18 0.75 0.02 6.67; C19 -1.10 0.58 5.65; H20 -1.12 1.57 6.09; C21 -2.08 0.20 4.68; C22 -3.22 1.11 4.29; H23 -3.50 0.84 3.26; C24 -4.43 0.79 5.19; H25 -4.22 1.05 6.24; H26 -4.70 -0.27 5.14; H27 -5.30 1.38 4.86; C28 -2.89 2.60 4.31; H29 -3.73 3.17 3.89; H30 -2.71 2.97 5.33; H31 -2.00 2.83 3.69; C32 -1.98 -1.09 4.09; H33 -2.67 -1.37 3.29; C34 -0.89 -1.94 4.38; H35 -0.77 -2.87 3.81; O36 -2.11 0.34 1.48; Ru(s) 0.10 1.57 -0.12; Ru(s) 1.44 -0.72 -0.11; Ru(s) -1.30 -0.69 -0.07; Ru(s) -2.57 1.58 -0.03; O(l) -1.27 -2.31 1.12; O(l) -0.02 4.67 1.17; O(l) 4.02 -2.36 1.19"}}, "notes": ["Some of the clean face's values are from a cell of another width."], "run_times": ["a search for a fragment's layers with the learned potential PET-MAD (137 atoms): 3,325 s on 16 vCPUs (AMD EPYC).", "anneals by molecular dynamics, and relaxations with a learned potential, and not DFT (112 atoms): 113 s on one shared H100.", "relaxations with a learned potential, and not DFT (112 atoms): 1 s on one shared H100.", "rev-vdW-DF2 relaxation of a slab in our DFT code, 4 runs (112 atoms): 83 to 99 s each on 16 vCPUs (AMD EPYC).", "rev-vdW-DF2 single point on a slab in our DFT code, with a search for lower electronic states, 3 runs (112 atoms): 66 to 700 s each on 16 vCPUs (AMD EPYC).", "a search for a fragment's poses with the learned potential PET-MAD (135 atoms): 1,266 s on 16 vCPUs (AMD EPYC).", "a search for a step's saddles with the learned potential PET-MAD, 2 runs (136 to 148 atoms): 2,918 to 3,720 s each on 16 vCPUs (AMD EPYC).", "a search for a fragment's poses among spectators with the learned potential PET-MAD (147 atoms): 687 s on 16 vCPUs (AMD EPYC).", "rev-vdW-DF2 search for a saddle and its ends in our DFT code, with the learned potential PET-MAD choosing the steps (148 atoms): 4,064 s on 16 vCPUs (Intel Xeon).", "r²SCAN+rVV10 single point on a slab in our DFT code, with a search for lower electronic states, 2 runs (112 to 148 atoms): 411 to 1,488 s each on 16 vCPUs (AMD EPYC, Intel Xeon).", "optB88-vdW single point on a slab in our DFT code, with a search for lower electronic states, 2 runs (112 to 148 atoms): 93 to 157 s each on 16 vCPUs (AMD EPYC).", "RPBE single point on a slab in our DFT code, with a search for lower electronic states, 2 runs (112 to 148 atoms): 111 to 121 s each on 16 vCPUs (AMD EPYC).", "a run of our DFT code that needed more memory (148 atoms): 634 s on 16 vCPUs (Intel Xeon).", "rev-vdW-DF2 single point on a slab in our DFT code, with a search for lower electronic states (148 atoms): 462 s on 32 vCPUs (AMD EPYC).", "rev-vdW-DF2 force constants of an adsorbate by finite differences in our DFT code, 6 runs (148 atoms): 1,549 to 2,711 s each on 16 vCPUs (AMD EPYC, Intel Xeon)."]}